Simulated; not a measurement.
{"formula": "Sr2ZnRuO6", "space_group": "P2_1/c", "property": "plasma frequency and Fermi velocity", "method": {"name": "r²SCAN", "program": "The DFT code and BoltzTraP2 26.3.1", "known_error": "In our tests on 28 metals, its plasma frequencies missed the measured ones by 13% in the median and were mostly too high, most of all in the magnets Fe and FeSn, at 1.7 and 2.6 times the measured."}, "notes": ["BoltzTraP2 interpolated the bands from 637 irreducible k-points. The sums over the Fermi surface are at 300 K, without spin–orbit coupling. The plasma frequency is Drude's, unscreened. All electrons are taken to have one mean free path λ, which isn't calculated. Correlations that make electrons heavier are left out.", "These are the figures of the magnetic order that is given, and can change much with that order.", "The remaining notes are on the crystal's structure and ground state.", "Without a U, r²SCAN can turn an insulating oxide or halide with moments into a metal.", "r²SCAN can give a metal moments that are too large, or that the real one lacks, and can choose the wrong order."], "caution": "The crystal's structure or ground state is in some doubt; see the notes after the results.", "values": {"plasma_frequency_eV": 1.38, "rms_fermi_velocity_1e5_m_per_s": 1.38, "resistivity_times_mean_free_path_1e-16_ohm_m2": 38.1, "lowest_plasma_frequency_eV": 1.31, "highest_plasma_frequency_eV": 1.46, "resistivity_times_mean_free_path_along_best_axis_1e-16_ohm_m2": 35.3, "resistivity_times_mean_free_path_along_worst_axis_1e-16_ohm_m2": 42.1, "spin_polarisation_of_current_percent": 100}, "structure": {"cell": {"a": 5.594, "b": 5.559, "c": 9.647, "beta": 125.36}, "sites": [["Sr", "4e", 0.2519, 0.0161, 0.7496], ["Zn", "2a", 0, 0, 0], ["Ru", "2d", 0.5, 0, 0.5], ["O", "4e", 0.2103, 0.004, 0.2592], ["O", "4e", 0.2643, 0.72, 0.0257], ["O", "4e", 0.3073, 0.2369, 0.0252]], "relaxed_in": "r²SCAN", "starting_structure": "a calculated one from the Open Quantum Materials Database"}, "ground_state": {"method": "r²SCAN", "program": "dft", "energy_above_hull_meV_per_atom": 10, "magnetic_order": "ferromagnetic"}, "notes_on_the_results": {"notes": ["The plasma frequency is 1.46 eV along b, 1.38 at 14° from the normal to the bc plane and 1.31 at 14° from c, with a root mean square of 1.38.", "The resistivity times λ is 35.3 × 10⁻¹⁶ Ω m² along b, 37.4 at 17° from a and 42.1 at 17° from the normal to the ab plane, with a harmonic mean of 38.1.", "The mean plasma frequency is 1.38 eV for the majority spin and 0.00 eV for the minority spin, which add in squares. In these sums the two spins have 0.47 and 0.00 states per eV and atom. With one relaxation time, the current's spin polarisation is 100%, in favour of the majority spin.", "The remaining notes are on the crystal's structure and ground state.", "The ground state leaves out spin–orbit coupling, which is strong on Ru, and can change or remove the moments, and with them the order and any gap."]}, "run_times": {"this_property": ["r²SCAN single point with band energies, 6 runs (20 atoms, 480 k-points, spin-polarised): from 48 s (bands at 88 k-points) to 83 s (bands at 320 k-points) on 16 vCPUs (AMD EPYC), summing to 6.2 min.", "BoltzTraP2, band interpolation and Boltzmann transport, 3 runs (20 atoms, 6 bands): from 2 s (88 irreducible k-points) to 4 s (637 irreducible k-points) on 4 vCPUs (AMD EPYC), summing to 9 s.", "Together these used 1.7 vCPU-hours."]}}